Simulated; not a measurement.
{"formula": "Ni3RhTe8", "space_group": "C2/m", "property": "relaxed structure and formation energy", "method": {"name": "r²SCAN+rVV10", "program": "dft", "known_error": "On layered crystals in our tests, it missed measured formation enthalpies by 0.08 eV per atom and volumes by 1.9% on average. Its competing phases and elements may have used any of our builds. Put on one zero, their energies agreed within 0.13 meV per atom in nine of ten, but about one magnetic run in fifty ended in another state."}, "notes": ["A learned potential took the relaxation's first steps, and DFT finished it. No distortion of lower symmetry was looked for, except any that an order of spins or orbitals brings, so the crystal may be unstable against one.", "The values with spin–orbit coupling rest on a further run, with no atom moved. All the others leave it out.", "The hull is built from a list of measured and predicted phases of these elements, in the same method. Most of those were relaxed by a learned potential and then loosely by DFT, which in a few left the potential's cell as it was.", "In our tests the cohesive energies of 22 transition metals missed by 0.4 eV per atom on average, and a compound carries its elements' errors in proportion.", "The states at the Fermi level are averaged over about 0.1 eV.", "A label such as Ni1 counts that element's sites, in the structure's order.", "The formation energy is relative to ferromagnetic fcc Ni, fcc Rh and trigonal Te.", "Our list of phases has no other structure of this formula, so none was compared."], "structure": {"cell": {"a": 10.591, "b": 7.771, "c": 8.545, "beta": 128.03}, "sites": [["Ni", "2a", 0, 0, 0], ["Ni", "4f", 0.25, 0.25, 0.5], ["Rh", "2b", 0, 0.5, 0], ["Te", "4i", 0.0475, 0, 0.334], ["Te", "4i", 0.4517, 0, 0.6599], ["Te", "8j", 0.2088, 0.2462, 0.1672]], "relaxed_in": "r²SCAN+rVV10", "before_relaxation": {"source": "a calculated one from the Alexandria database", "space_group": "C2/m", "cell": {"a": 10.597, "b": 7.856, "c": 8.625, "beta": 127.89}, "sites": [["Ni", "2a", 0, 0, 0], ["Ni", "4f", 0.25, 0.25, 0.5], ["Rh", "2b", 0, 0.5, 0], ["Te", "4i", 0.0458, 0, 0.3325], ["Te", "4i", 0.4524, 0, 0.6607], ["Te", "8j", 0.21, 0.2463, 0.1683]]}}, "values": {"formation_energy_eV_per_atom": -0.301, "energy_above_hull_meV_per_atom": 2, "cohesive_energy_eV_per_atom": 3.68, "band_gap_eV": 0.0, "states_at_fermi_level_per_eV_per_atom": 0.42, "unenhanced_sommerfeld_coefficient_mJ_per_K2_per_mol_of_atoms": 1.0, "density_g_per_cm3": 7.79, "volume_Å3_per_atom": 23.08, "magnetic_order": "none", "formation_energy_with_spin_orbit_eV_per_atom": -0.3, "band_gap_with_spin_orbit_eV": 0.0, "states_at_fermi_level_with_spin_orbit_per_eV_per_atom": 0.45, "dimensions_of_bonding": 2, "is_polar": false, "nearest_neighbours_Å": {"Ni–Te": 2.57, "Rh–Te": 2.62}, "neighbours": {"Ni1": "6 Te (2 at 2.57 and 4 at 2.59 Å) [NiTe₆ octahedron, angles 83 to 97°]", "Ni2": "6 Te (2 at 2.57, 2 at 2.58 and 2 at 2.60 Å) [NiTe₆ octahedron, angles 82 to 98°]", "Rh": "6 Te (2 at 2.62 and 4 at 2.63 Å) [RhTe₆ octahedron, angles 83 to 97°]", "Te1": "3 Ni (1 at 2.57 and 2 at 2.58 Å)", "Te2": "2 Ni at 2.57 Å and 1 Rh at 2.62 Å", "Te3": "2 Ni at 2.59 and 2.60 Å and 1 Rh at 2.63 Å"}, "shortest_distances_of_other_pairs_Å": {"Ni–Ni": 3.89, "Ni–Rh": 3.89}, "lowest_mixture_of_other_formulas": [{"formula": "NiTe2", "space_group": "P-3m1", "share_of_atoms": 0.75, "formation_energy_eV_per_atom": -0.245, "structure_is_from": "the Materials Project"}, {"formula": "RhTe2", "space_group": "C2/m", "share_of_atoms": 0.25, "formation_energy_eV_per_atom": -0.479, "structure_is_by_analogy": true}], "energy_above_that_mixture_meV_per_atom": 2}, "notes_on_the_results": {"notes": ["Through its 6 Te, each Ni shares edges with 4 Ni and 2 Rh. Through its 6 Te, Rh shares edges with 6 Ni.", "The strongest bonds, judged by their lengths, form layers, and the shortest contact between those is Te–Te at 3.46 Å.", "The RhTe₂ in the mixture lies 24 meV per atom below a measured form, which is in space group Pa-3 (COD 4124648).", "The relaxed crystal is itself among the listed phases, one from Alexandria.", "No lower state came from starting with parallel or opposed spins. The first, coarse run had moments, which died in the relaxation."]}, "run_times": {"relaxation_and_ground_state": ["The learned potential PET-OMat, first guess at the structure, which DFT may not use (12 atoms): 9 s on 4 vCPUs (AMD EPYC).", "r²SCAN+rVV10 single point (12 atoms, 36 k-points, spin-polarised): 24 s on 4 vCPUs (AMD EPYC).", "r²SCAN+rVV10 single point, 9 runs (light settings): from 8 s (12 atoms, 128 k-points) to 52 s (24 atoms, 64 k-points, spin-polarised) on 16 vCPUs (AMD EPYC), summing to 3.2 min.", "r²SCAN+rVV10 relaxation, 3 runs (12 atoms): from 35 s (336 k-points, 5 steps) to 42 s (150 k-points, spin-polarised, 6 steps) on 16 vCPUs (AMD EPYC), summing to 2.0 min.", "r²SCAN+rVV10 single point with band energies (12 atoms, 175 k-points, bands at 227 k-points): 38 s on 16 vCPUs (AMD EPYC).", "r²SCAN+rVV10 single point with density of states (12 atoms, 75 k-points, 600-point k-mesh for the density of states): 19 s on 16 vCPUs (AMD EPYC).", "r²SCAN+rVV10+SOC single point with density of states (12 atoms, 75 k-points, 600-point k-mesh for the density of states): 54 s on 16 vCPUs (AMD EPYC).", "Together these used 1.9 vCPU-hours."]}}